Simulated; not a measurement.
{"formula": "Pd12Sn3Sb", "space_group": "P4/mmm", "property": "Mössbauer parameters", "of": {"nucleus": "119Sn"}, "method": {"name": "r²SCAN", "program": "dft", "known_error": "In our tests its isomer shifts missed 27 measured ones by 0.12 mm/s on average, and its splittings were typically a quarter off, and too large for tin(II)."}, "notes": ["The parameters are for atoms at rest. Velocities are for the γ ray of 23.87 keV. The splitting has the sign of eQVzz, for the excited level's tabulated quadrupole moment Q of −132 mb (Stone, IAEA, INDC(NDS)-0833, 2021). A site's number counts its element's sites in the structure's order.", "The isomer shift is against CaSnO₃ or SnO₂, from the density at the nucleus by a straight line that is fitted to the measured shifts of 27 sites. How well it ranks similar crystals hasn't been tested.", "Spin–orbit coupling is left out, which can move the gradients at and beside Sn and Sb. In our tests it moved some heavy elements' by next to nothing, and Bi's in Bi₂Se₃ by over half."], "caution": "Some of these results are doubtful; see the notes after them.", "values": {"sites": {"Sn1": {"isomer_shift_mm_per_s": 1.7, "quadrupole_splitting_mm_per_s": 0.0, "Vzz_1e21_V_per_m2": 0.048, "asymmetry": 0, "Vzz_axis": "along c"}, "Sn2": {"isomer_shift_mm_per_s": 1.69, "quadrupole_splitting_mm_per_s": 0.01}}, "mean_isomer_shift_mm_per_s": 1.69}, "structure": {"cell": {"a": 4.008, "c": 15.999}, "sites": [["Pd", "1a", 0, 0, 0], ["Pd", "1b", 0, 0, 0.5], ["Pd", "2g", 0, 0, 0.2507], ["Pd", "4i", 0, 0.5, 0.125], ["Pd", "4i", 0, 0.5, 0.3749], ["Sn", "1c", 0.5, 0.5, 0], ["Sn", "2h", 0.5, 0.5, 0.2481], ["Sb", "1d", 0.5, 0.5, 0.5]], "relaxed_in": "r²SCAN", "starting_structure": "a calculated one from the Alexandria database"}, "ground_state": {"method": "r²SCAN", "program": "dft", "energy_above_hull_meV_per_atom": 11, "magnetic_order": "none"}, "notes_on_the_results": {"notes": ["At Sn2, a coarser mesh of k-points changes the quadrupole splitting by 0.01 mm/s.", "So its gradient, in 10²¹ V/m², isn't given as a value: Vzz = −0.144 along c and η = 0.", "By Löwdin's projections, Sn1's valence shell holds 1.43 s and 2.48 p electrons, of which the p orbital along the axis of Vzz holds 0.83 electrons, and the two across it 0.83 each on average; Sn2's valence shell holds 1.43 s and 2.49 p electrons, of which the p orbital along the axis of Vzz holds 0.83 electrons, and the two across it 0.83 each on average. These counts move charge from anions to cations, so they compare only between sites with like neighbours, and to about 0.03 electron. In our tests an imbalance of under 0.2 electron followed the gradient poorly. In a few test crystals an s electron was worth about +3.6 mm/s of shift, and a p electron −0.4."]}, "run_times": {"this_property": ["r²SCAN single point with electric field gradients (16 atoms, 726 k-points): 24 s on 16 vCPUs (Intel Xeon).", "r²SCAN single point with electric field gradients (16 atoms, 324 k-points): 60 s on 4 vCPUs (Intel Xeon).", "r²SCAN single point (16 atoms, 864 k-points): 51 s on 16 vCPUs (Intel Xeon).", "Together these used 24 vCPU-minutes."]}}